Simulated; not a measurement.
{"material": "amorphous Zr₄₁Ti₃₄Ni₂₅", "family": "amorphous metals", "design": {"base": "Zr", "second": "Ni", "second_percent": 25, "third": "Ti", "third_percent": 34, "fourth": null, "fourth_percent": 0}, "nominal_atomic_percent": {"Ni": 25.0, "Ti": 34.0, "Zr": 41.0}, "method": "One cell of this glass, which learned potentials quenched from the melt and DFT then relaxed. One cell's values scatter about the glass's. So fast a quench leaves more disorder than a real glass has, and the composition may really crystallise or unmix. VASP then calculated the cells in r²SCAN at one k-point, without spin. A cell counts as relaxed if no force is over 0.15 eV/Å. For the moduli, our DFT code relaxed the atoms of this cell further, to a tolerance of 0.01 eV/Å, in r²SCAN at one k-point, at VASP's volume and with spin treated as in VASP. Atoms moved by up to 1.26 Å, so the moduli are of a slightly different structure from the other values'. Our DFT code then relaxed the atoms again under each of six strains, at ±1%. A cell gives no moduli if an atom then moves by over 0.15 Å. One k-point is coarse for a metal, so a finer mesh could move the moduli either way. The moduli are Voigt's averages, an upper bound. Neighbours are counted within the mean of their solid-angle shells, and their means are over the atoms. The mean bond length averages each kind of bond's median. The formation energy is from the elements' crystals and molecules, whose runs had their own cutoff and k-meshes, with no correction.", "check_against_measurements": {"summary": "Against measurements on amorphous metals, this method's mean error, and its root-mean-square error in a change, were: density 3% high and 9% (31 cases); Young's modulus 9% low and 17% (58 cases, and 2 with no value). Over amorphous materials of all sorts, they were 1% high and 2% for 50 bond lengths, and 1% high and 13% for 53 coordination numbers. No formation energy or thermal conductivity was compared. Magnetisations were compared almost only for alloys rich in Fe, Co and Ni. The spins start parallel, so a dilute alloy can keep a moment here and really be no ferromagnet, as Co₄₅Y₅₅ did, with 0.12 T. Moduli for which DFT relaxed the atoms under strain, as here, weren't compared with measurements. In those that were, a learned potential proposed how the atoms shift, which relaxes them less fully, and so gives stiffer values. So this record's method is probably further below measured moduli, on average, than that comparison shows.", "properties": {"density": {"bar": "missed, with an error in a change of 9%, against a bar of 5.5% and 80% for predicting no change", "least_change_taken_as_resolved": "10%"}, "Young's modulus": {"bar": "unchecked", "least_change_taken_as_resolved": "22%"}}}, "atoms_in_the_cell": {"Ni": 25, "Ti": 34, "Zr": 41}, "density_g_per_cm3": 6.344, "youngs_modulus_gpa": 67.132, "mean_coordination": 12.34, "mean_bond_length_angstrom": 2.93, "formation_energy_ev_per_atom": -0.096, "bulk_modulus_gpa": 114.365, "shear_modulus_gpa": 23.939, "failures": [], "structure_from_the_learned_potential": {"cubic_cell_side_angstrom": 12.157, "positions_angstrom": {"Ni": [[10.349, 2.175, 5.23], [7.196, 7.677, 2.421], [8.141, 8.984, 0.626], [10.052, 5.283, 7.508], [3.597, 3.358, 7.42], [1.37, 10.595, 3.732], [8.34, 5.184, 1.728], [7.159, 11.852, 10.229], [5.176, 1.964, 5.611], [2.566, 8.572, 2.509], [9.791, 2.889, 1.078], [3.141, 4.867, 10.902], [4.317, 1.882, 3.134], [0.676, 1.797, 9.985], [0.564, 7.056, 1.53], [3.788, 4.361, 2.802], [11.445, 5.649, 3.317], [3.775, 0.858, 7.527], [9.908, 6.23, 5.132], [4.869, 0.549, 1.11], [8.098, 10.083, 2.87], [11.994, 1.867, 0.366], [8.826, 8.478, 4.781], [8.671, 4.242, 11.519], [3.652, 10.466, 7.161]], "Ti": [[0.235, 0.898, 4.491], [11.032, 8.162, 11.885], [3.994, 8.938, 9.386], [7.808, 1.547, 5.405], [8.277, 11.096, 5.203], [6.417, 7.182, 9.079], [9.185, 7.683, 8.948], [7.157, 9.556, 7.821], [5.8, 11.654, 6.262], [11.292, 0.084, 9.075], [4.412, 10.922, 11.489], [11.756, 2.839, 2.594], [3.03, 11.292, 2.049], [5.511, 1.311, 10.943], [0.141, 0.015, 1.967], [4.601, 7.21, 11.208], [8.262, 4.161, 6.159], [10.667, 0.052, 6.368], [2.064, 2.056, 2.393], [9.967, 10.404, 1.225], [7.469, 6.131, 4.199], [5.225, 11.44, 8.898], [6.449, 9.305, 10.795], [10.86, 3.12, 10.72], [1.493, 5.014, 3.073], [0.253, 9.361, 1.878], [2.12, 8.163, 7.488], [3.195, 2.522, 9.642], [2.309, 5.835, 6.066], [8.067, 2.369, 10.173], [8.047, 4.941, 8.915], [1.311, 3.735, 11.914], [6.533, 8.967, 4.51], [8.059, 6.977, 6.725]], "Zr": [[11.008, 5.23, 0.781], [9.352, 3.9, 3.584], [7.173, 11.45, 0.638], [7.234, 2.569, 1.067], [12.052, 9.225, 9.191], [5.942, 5.694, 1.359], [9.213, 10.101, 10.409], [10.788, 5.835, 9.941], [9.863, 7.612, 2.564], [6.084, 2.309, 8.032], [9.372, 0.724, 2.925], [11.848, 4.247, 5.549], [3.159, 0.329, 4.982], [2.976, 6.345, 1.049], [10.002, 9.523, 6.961], [2.308, 9.208, 11.99], [2.249, 11.404, 9.249], [12.057, 11.046, 11.491], [9.681, 0.738, 11.737], [1.431, 6.857, 10.461], [1.086, 1.617, 7.291], [6.034, 12.071, 3.439], [6.144, 3.595, 3.798], [3.655, 9.629, 4.594], [2.227, 0.816, 11.895], [4.907, 8.018, 6.723], [5.189, 9.035, 1.602], [5.629, 5.034, 6.455], [0.925, 4.38, 8.597], [8.314, 0.065, 8.014], [0.796, 7.772, 4.337], [5.815, 4.248, 10.573], [4.147, 3.083, 0.663], [11.753, 7.029, 7.046], [8.215, 6.742, 11.629], [4.367, 6.659, 3.892], [10.252, 2.658, 7.9], [10.863, 10.276, 4.098], [0.966, 10.587, 6.401], [3.796, 5.79, 8.638], [2.792, 3.257, 5.043]]}}, "structure_relaxed_by_dft": {"cubic_cell_side_angstrom": 12.14, "positions_angstrom": {"Ni": [[10.074, 1.903, 5.263], [7.128, 7.678, 2.506], [7.942, 8.966, 0.574], [10.219, 5.177, 7.649], [3.615, 3.414, 7.431], [1.39, 10.748, 3.628], [8.444, 5.321, 1.914], [7.191, 11.726, 10.077], [5.101, 1.959, 5.576], [2.42, 8.303, 2.56], [9.705, 2.809, 1.05], [3.255, 4.872, 11.006], [4.284, 1.876, 3.077], [0.638, 1.84, 9.985], [0.459, 6.947, 1.569], [3.583, 4.376, 2.794], [11.113, 5.538, 3.344], [3.84, 0.882, 7.523], [10.051, 6.426, 5.451], [4.898, 0.56, 1.012], [8.028, 10.047, 2.806], [12.005, 1.908, 0.353], [8.633, 8.498, 4.715], [8.522, 4.28, 11.622], [3.61, 10.519, 7.068]], "Ti": [[0.331, 1.215, 4.546], [11.109, 8.175, 11.908], [3.952, 8.921, 9.5], [7.561, 1.635, 5.326], [8.247, 11.094, 5.152], [6.473, 7.024, 9.01], [9.282, 7.508, 8.756], [7.44, 9.566, 7.702], [5.841, 11.555, 6.223], [11.445, 0.037, 9.063], [4.418, 10.904, 11.451], [11.625, 2.82, 2.542], [3.099, 11.391, 2.018], [5.516, 1.267, 10.752], [0.188, 0.084, 1.98], [4.591, 7.176, 11.212], [8.301, 4.139, 6.339], [10.683, 12.041, 6.404], [2.038, 2.144, 2.379], [9.844, 10.356, 1.117], [7.561, 6.117, 4.231], [5.28, 11.275, 8.773], [6.484, 9.295, 10.65], [10.793, 3.161, 10.696], [1.281, 5.106, 3.205], [0.183, 9.273, 2.009], [2.303, 8.392, 7.341], [3.269, 2.513, 9.606], [2.398, 5.949, 5.914], [8.069, 2.365, 10.207], [8.198, 4.868, 9.022], [1.31, 3.812, 11.931], [6.339, 9.178, 4.455], [7.874, 7.01, 6.639]], "Zr": [[10.891, 5.145, 0.836], [9.222, 3.753, 3.697], [7.156, 11.518, 0.512], [7.183, 2.534, 1.166], [12.132, 9.232, 9.106], [6.055, 5.643, 1.272], [9.271, 10.004, 10.296], [10.872, 5.944, 10.112], [9.782, 7.683, 2.551], [6.087, 2.334, 8.002], [9.332, 0.682, 2.814], [11.801, 4.259, 5.606], [3.158, 0.295, 4.935], [2.965, 6.259, 1.147], [10.233, 9.167, 6.648], [2.311, 9.267, 0.029], [2.306, 11.369, 9.209], [12.078, 11.001, 11.493], [9.723, 0.698, 11.626], [1.488, 6.912, 10.552], [1.162, 1.525, 7.266], [6.076, 12.137, 3.353], [5.939, 3.746, 3.758], [3.359, 9.362, 4.525], [2.201, 0.853, 11.871], [5.057, 8.183, 6.819], [5.165, 9.048, 1.592], [5.632, 5.036, 6.52], [0.969, 4.208, 8.626], [8.297, 0.191, 7.892], [0.383, 7.707, 4.499], [5.803, 4.253, 10.414], [4.217, 3.059, 0.642], [0.073, 6.807, 7.442], [8.28, 6.792, 11.569], [4.596, 6.683, 3.887], [10.341, 2.553, 7.913], [10.802, 10.395, 3.987], [0.919, 10.593, 6.29], [3.649, 5.856, 8.594], [2.696, 3.257, 5.09]]}}, "run_times": ["tight r²SCAN relaxation in our DFT code, 6 runs (100 atoms): 56 to 181 s each on 16 vCPUs (AMD EPYC, Intel Xeon).", "r²SCAN relaxations in our DFT code at a strain of each sign, 19 runs (100 atoms): 93 to 243 s each on 16 vCPUs (AMD EPYC)."]}